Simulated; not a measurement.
{"formula": "BiFe(BO3)2", "space_group": "R-3", "property": "infrared spectrum", "method": {"name": "r²SCAN+U (U = 2.5 eV on Fe), from the harmonic vibrations at Γ and the Born charges, with those charges from Berry phases, and with the electronic permittivity in HSE06", "program": "dft", "known_error": "In our tests of r²SCAN on 200 measured infrared and Raman lines of 41 crystals, half of the frequencies were within 1.6% and nine in ten within 7%, soft ones worst, but no intensity was compared with a measurement; none of those tests was on a magnet."}, "notes": ["In our tests HSE06's electronic permittivity was 5% below the measured one in MnO, and 7 to 25% below PBEsol+U's in four oxides.", "By symmetry, the optical modes are 4Ag + 4Eg, seen in Raman spectra alone; and 5Au + 5Eu, seen in infrared spectra alone.", "Only a few kinds of bond are examined in naming a mode's motion, so it may also stretch others.", "The magnetic order has less symmetry than the atoms, and the modes are averaged over its domains, so any splitting that it causes is left out.", "The lines are at their harmonic, transverse frequencies. Stability away from Γ wasn't calculated. Intensities are areas, averaged over directions and for a mole of the formula as it's written. A relative one has the largest as 100, and is null where symmetry forbids the line. Brackets give the direction of the field that is absorbed. Only the main shares of the kinetic energy are given.", "The values leave out spin–orbit coupling.", "The remaining notes are on the crystal's structure and ground state.", "In our tests on oxides, the gap in r²SCAN with a U missed measured ones by 0.5 eV on average, and was about as often too wide as too narrow.", "r²SCAN+U can choose the wrong magnetic order, or give one to a crystal that really has none."], "values": {"infrared_active_lines": 10, "strongest_line_cm-1": 1208, "its_intensity_km_per_mol": 6687, "total_intensity_km_per_mol": 11692, "highest_polar_longitudinal_frequency_cm-1": 1354, "lines": [{"frequency_cm-1": 116, "symmetry": "Eu (⊥ c)", "relative_intensity": 5, "raman_active": false, "kinetic_energy": "Bi 42%, O 34%, Fe 18%"}, {"frequency_cm-1": 126, "symmetry": "Au (∥ c)", "relative_intensity": 8, "raman_active": false, "kinetic_energy": "O 55%, Bi 36%", "motion": "shifts BO₃ groups"}, {"frequency_cm-1": 197, "symmetry": "Eu (⊥ c)", "relative_intensity": 0, "raman_active": false, "kinetic_energy": "O 87%", "motion": "turns BO₃ groups"}, {"frequency_cm-1": 215, "symmetry": "Eg", "relative_intensity": null, "raman_active": true, "kinetic_energy": "O 89%", "motion": "shifts BO₃ groups"}, {"frequency_cm-1": 241, "symmetry": "Au (∥ c)", "relative_intensity": 6, "raman_active": false, "kinetic_energy": "O 94%", "motion": "turns BO₃ groups"}, {"frequency_cm-1": 268, "symmetry": "Ag", "relative_intensity": null, "raman_active": true, "kinetic_energy": "O 90%"}, {"frequency_cm-1": 287, "symmetry": "Au (∥ c)", "relative_intensity": 7, "raman_active": false, "kinetic_energy": "Fe 84%", "motion": "stretches Fe–O"}, {"frequency_cm-1": 295, "symmetry": "Eu (⊥ c)", "relative_intensity": 36, "raman_active": false, "kinetic_energy": "Fe 56%, O 40%", "motion": "stretches Fe–O"}, {"frequency_cm-1": 357, "symmetry": "Eg", "relative_intensity": null, "raman_active": true, "kinetic_energy": "O 94%", "motion": "turns BO₃ groups"}, {"frequency_cm-1": 446, "symmetry": "Ag", "relative_intensity": null, "raman_active": true, "kinetic_energy": "O 77%, B 23%"}, {"frequency_cm-1": 604, "symmetry": "Eu (⊥ c)", "relative_intensity": 4, "raman_active": false, "kinetic_energy": "O 89%", "motion": "bends BO₃ groups"}, {"frequency_cm-1": 618, "symmetry": "Eg", "relative_intensity": null, "raman_active": true, "kinetic_energy": "O 92%", "motion": "bends BO₃ groups"}, {"frequency_cm-1": 711, "symmetry": "Au (∥ c)", "relative_intensity": 8, "raman_active": false, "kinetic_energy": "B 80%, O 20%", "motion": "bends BO₃ groups"}, {"frequency_cm-1": 736, "symmetry": "Ag", "relative_intensity": null, "raman_active": true, "kinetic_energy": "B 67%, O 33%", "motion": "bends BO₃ groups"}, {"frequency_cm-1": 942, "symmetry": "Au (∥ c)", "relative_intensity": 0, "raman_active": false, "kinetic_energy": "O 100%", "motion": "stretches B–O symmetrically"}, {"frequency_cm-1": 945, "symmetry": "Ag", "relative_intensity": null, "raman_active": true, "kinetic_energy": "O 100%", "motion": "stretches B–O symmetrically"}, {"frequency_cm-1": 1208, "symmetry": "Eu (⊥ c)", "relative_intensity": 100, "raman_active": false, "kinetic_energy": "B 75%, O 25%", "motion": "stretches B–O antisymmetrically"}, {"frequency_cm-1": 1236, "symmetry": "Eg", "relative_intensity": null, "raman_active": true, "kinetic_energy": "B 75%, O 25%", "motion": "stretches B–O antisymmetrically"}]}, "structure": {"cell": {"a": 4.875, "c": 15.823}, "sites": [["Bi", "3a", 0, 0, 0], ["Fe", "3b", 0, 0, 0.5], ["B", "6c", 0, 0, 0.2399], ["O", "18f", 0.0331, 0.4069, 0.9089]], "relaxed_in": "r²SCAN+U (U = 2.5 eV on Fe)", "starting_structure": "a calculated one, made by putting other elements into a structure from the Materials Project or the Crystallography Open Database and relaxing it with the learned potential PET-OMat"}, "ground_state": {"method": "r²SCAN+U", "program": "dft", "energy_above_hull_meV_per_atom": 11, "magnetic_order": "antiferromagnetic"}, "notes_on_the_results": {"notes": ["The Born charges, as means over directions and each element's atoms, are 4.85 for Bi, 4.11 for Fe, 2.35 for B and −2.28 for O. A line's dipole needn't follow from the mean Born charges, since their principal values run from 0.57 to 3.24 for B and from −3.01 to −1.00 for O."]}, "run_times": {"this_property": ["r²SCAN+U finite-difference Γ-point phonons with their ground state (20 atoms, 80 k-points, spin-polarised): 4.3 min on 16 vCPUs (AMD EPYC).", "r²SCAN+U single point with Berry-phase polarisation, 31 runs (20 atoms, 120 k-points, spin-polarised): 12 to 31 s each on 16 vCPUs (AMD EPYC), summing to 13 min.", "HSE06 single point (20 atoms, 24 k-points, spin-polarised): 28 s on 16 vCPUs (AMD EPYC).", "HSE06 DFPT permittivity and Born charges with their ground state (20 atoms, 24 k-points, further k-points of its own for the field's response, spin-polarised): 3.2 min on 32 vCPUs (AMD EPYC).", "Together these used 6.4 vCPU-hours."]}}